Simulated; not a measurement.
{"formula": "Ni15O16", "space_group": "R-3m", "property": "magnetic ground state among collinear orders", "method": {"name": "r²SCAN+U (U = 2.4 eV on Ni)", "program": "dft", "known_error": "On oxides and halides with a U in our tests, it told rightly whether a magnet has a net moment or is an antiferromagnet in 158 of 184, missed measured ordered moments by 0.3 μB on average, and gave an order to 10 of 11 that really have none. Its competing phases and elements may have used any of our builds. Put on one zero, their energies agreed within 0.13 meV per atom in nine of ten, but about one magnetic run in fifty ended in another state."}, "notes": ["The moments are spins alone, and a site's is that within a sphere whose radius is about 0.4 of its atom's shortest bond.", "A label such as Ni1 counts that element's sites, in the structure's order.", "The polarisation is averaged over about 0.1 eV."], "caution": "Some of these results are doubtful; see the notes after them.", "structure": {"cell": {"a": 5.898, "c": 28.748}, "sites": [["Ni", "3a", 0, 0, 0], ["Ni", "6c", 0, 0, 0.2509], ["Ni", "9d", 0.5, 0, 0.5], ["Ni", "9e", 0.5, 0, 0], ["Ni", "18h", 0.1637, 0.8363, 0.581], ["O", "6c", 0, 0, 0.1251], ["O", "6c", 0, 0, 0.3752], ["O", "18h", 0.1549, 0.8451, 0.2113], ["O", "18h", 0.1663, 0.8337, 0.9585]], "relaxed_in": "r²SCAN+U (U = 2.4 eV on Ni)", "starting_structure": "a calculated one from the Materials Project"}, "values": {"magnetic_order": "ferrimagnetic", "kind_of_order_is_decided_in_this_method": true, "net_moment_μB_per_formula_unit": 4.0, "magnetisation_T": 0.16, "site_moments_μB": {"Ni1": 1.62, "Ni2": 1.33, "Ni3": 1.65, "Ni4": 1.65, "Ni5": -1.66, "O3": -0.06}, "spin_polarisation_at_fermi_level_percent": 100, "whole_band_gap_of_the_insulating_spin_eV": 2.87, "list_of_orders": [{"order": "the ground state's order (spins opposed in none of the Ni5–Ni5 pairs at 2.90 Å, all of the Ni3–Ni5 pairs at 2.90 Å, none of the Ni2–Ni4 pairs at 2.93 Å, none of the Ni1–Ni4 pairs at 2.96 Å, all of the Ni3–Ni5 pairs at 4.12 Å, all at 4.16 Å and all of the Ni4–Ni5 pairs at 4.19 Å)", "energy_meV_per_magnetic_atom": -79}, {"order": "spins opposed in none of the Ni5–Ni5 pairs at 2.90 Å, all of the Ni3–Ni5 pairs at 2.90 Å, all of the Ni2–Ni4 pairs at 2.93 Å, all of the Ni1–Ni4 pairs at 2.96 Å, all of the Ni3–Ni5 pairs at 4.12 Å, all at 4.16 Å and all of the Ni4–Ni5 pairs at 4.19 Å", "energy_meV_per_magnetic_atom": -77}, {"order": "spins opposed in none of the Ni5–Ni5 pairs at 2.90 Å, all of the Ni3–Ni5 pairs at 2.90 Å, none of the Ni2–Ni4 pairs at 2.93 Å, all of the Ni1–Ni4 pairs at 2.96 Å, all of the Ni3–Ni5 pairs at 4.12 Å, all at 4.16 Å and all of the Ni4–Ni5 pairs at 4.19 Å", "energy_meV_per_magnetic_atom": -65}, {"order": "parallel spins", "energy_meV_per_magnetic_atom": 0}]}, "ground_state": {"method": "r²SCAN+U", "program": "dft", "energy_above_hull_meV_per_atom": 33}, "notes_on_the_results": {"notes": ["By their coarse meshes of k-points, the list's energies can be several meV off.", "Spins are opposed in all of the Ni3–Ni5 pairs at 2.89 Å and in none of the Ni5–Ni5 pairs at 2.90 Å. The pairs that O bridges at over 140° are Ni–O–Ni at 4.11 to 4.21 Å (170 to 178°), all opposed; and Ni–O–Ni at 4.15 Å (178 to 180°), half opposed.", "This is the lowest state found from 82 collinear starts. The list's distances and energies, per Ni, are from rougher runs with fewer k-points, on the structure relaxed from parallel spins. With the two compared states relaxed and with the full k-points, this state lies 81 meV per Ni below parallel spins. The list leaves out further states, from −64 up.", "The electrons with a U may settle in several states, and this is the lowest that a search found in this cell.", "The ground state's Fermi level lies about 0.6 eV below a gap of about 1.8 eV, with 2 holes between them for every 31 atoms. It is a half-metal, with its gap in the minority spin.", "The crystal comes out as a metal with its U, which suits insulators: a U favours moments, and an order of charges or orbitals that would open a gap can be missed."]}}